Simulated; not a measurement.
{"formula": "SrNb2V2O11", "space_group": "R-3m", "property": "band gap under pressure", "method": {"name": "r²SCAN, from cells of slightly less and more volume with the shape and atoms relaxed, at 0 K", "program": "dft", "known_error": "In our tests of r²SCAN on nine mostly stiff crystals without moments, the gap's dE/d ln V was on average 1.0 eV from the measured one and its dE/dP 7 meV per GPa, though a soft crystal's error per GPa can be many times that."}, "notes": ["The remaining notes are on the crystal's structure and ground state.", "In our tests on thirteen oxides of pentavalent V, the gap in r²SCAN was from 13% narrower than the measured one to 30% wider, and more often wider."], "structure": {"cell": {"a": 5.548, "c": 26.999}, "sites": [["Sr", "3a", 0, 0, 0], ["Nb", "6c", 0, 0, 0.1289], ["V", "6c", 0, 0, 0.3929], ["O", "6c", 0, 0, 0.3325], ["O", "9d", 0.5, 0, 0.5], ["O", "18h", 0.1607, 0.8393, 0.0787]], "relaxed_in": "r²SCAN", "starting_structure": "a calculated one, made by putting other elements into a structure from the Materials Project or the Crystallography Open Database and relaxing it with the learned potential PET-OMat"}, "values": {"gap_slope_with_pressure_meV_per_GPa": 14.2, "gap_slope_with_log_volume_eV": -1.38, "least_direct_gap_slope_with_log_volume_eV": -1.43, "hydrostatic_bulk_modulus_GPa": 97.8}, "ground_state": {"method": "r²SCAN", "program": "dft", "energy_above_hull_meV_per_atom": 5, "band_gap_eV": 2.62, "magnetic_order": "none"}, "notes_on_the_results": {"notes": ["With 2% less and more volume (steps of 0.02 in ln V), and the shape and atoms relaxed, the pressure changes by +2.07 and −1.84 GPa, which is a bulk modulus of 97.8 GPa. Each 1% of volume changes a by 0.24% and c by 0.52%.", "The r²SCAN gap changes by +28 meV when squeezed and by −27 meV when stretched, so dE/d ln V is −1.38 eV and dE/dP is 14.2 meV per GPa.", "The least direct gap changes by +29 meV when squeezed and by −28 meV when stretched, so its dE/d ln V is −1.43 eV and its dE/dP is 14.7 meV per GPa."]}, "run_times": {"this_property": ["r²SCAN relaxation in a fixed cell, 5 runs (16 atoms, 196 k-points): from 4 s (1 step) to 11 s (5 steps) on 16 vCPUs, summing to 40 s.", "r²SCAN single point with band energies, 3 runs (16 atoms, bands at 26 k-points): from 12 s (49 k-points) to 12 s (32 k-points) on 4 vCPUs (Intel Xeon), summing to 36 s.", "Together these used 13 vCPU-minutes."]}}